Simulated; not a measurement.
{"formula": "BaInSn6", "space_group": "Amm2", "property": "plasma frequency and Fermi velocity", "method": {"name": "r²SCAN", "program": "The DFT code and BoltzTraP2 26.3.1", "known_error": "In our tests on 28 metals, its plasma frequencies missed the measured ones by 13% in the median and were mostly too high, most of all in the magnets Fe and FeSn, at 1.7 and 2.6 times the measured."}, "notes": ["BoltzTraP2 interpolated the bands from 960 irreducible k-points. The sums over the Fermi surface are at 300 K, without spin–orbit coupling. The plasma frequency is Drude's, unscreened. All electrons are taken to have one mean free path λ, which isn't calculated. Correlations that make electrons heavier are left out.", "The remaining notes are on the crystal's structure and ground state.", "r²SCAN puts grey tin, the reference for Sn, about 0.1 eV per atom too far below white tin, the metal (against the real difference in Mehl et al., arXiv:2010.07168). So a metal's formation energy can be about 0.1 eV too high for each Sn atom, as our fit to measured intermetallics also finds, with a wide scatter. That changes its energy above the hull only where elemental Sn is a competing phase."], "structure": {"cell": {"a": 4.584, "b": 8.541, "c": 12.434}, "sites": [["Ba", "2a", 0, 0, 0], ["In", "2b", 0.5, 0, 0.2455], ["Sn", "2a", 0, 0, 0.4435], ["Sn", "2b", 0.5, 0, 0.7808], ["Sn", "4d", 0, 0.2479, 0.7525], ["Sn", "4e", 0.5, 0.1872, 0.5731]], "relaxed_in": "r²SCAN", "starting_structure": "a calculated one from the Alexandria database"}, "values": {"plasma_frequency_eV": 4.5, "rms_fermi_velocity_1e5_m_per_s": 7.34, "resistivity_times_mean_free_path_1e-16_ohm_m2": 19.2, "lowest_plasma_frequency_eV": 3.82, "highest_plasma_frequency_eV": 4.94, "resistivity_times_mean_free_path_along_best_axis_1e-16_ohm_m2": 15.2, "resistivity_times_mean_free_path_along_worst_axis_1e-16_ohm_m2": 26.9}, "ground_state": {"method": "r²SCAN", "program": "dft", "energy_above_hull_meV_per_atom": 118, "magnetic_order": "none"}, "notes_on_the_results": {"notes": ["The plasma frequency is 4.94 eV along a, 4.66 along b and 3.82 along c, with a root mean square of 4.50. On their own k-mesh, these sums have 0.44 states per eV and atom at the Fermi level.", "The resistivity times λ is 15.2 × 10⁻¹⁶ Ω m² along a, 18.8 along b and 26.9 along c, with a harmonic mean of 19.2."]}, "run_times": {"this_property": ["r²SCAN single point with band energies (8 atoms, 224 k-points, bands at 65 k-points): 31 s on 4 vCPUs (AMD EPYC).", "r²SCAN single point with band energies, 6 runs (8 atoms, 224 k-points): from 15 s (bands at 150 k-points) to 52 s (bands at 960 k-points) on 16 vCPUs, summing to 2.7 min.", "BoltzTraP2, band interpolation and Boltzmann transport, 4 runs (8 atoms): from 8 s (7 bands, 372 irreducible k-points) to 11 s (8 bands, 960 irreducible k-points) on 4 vCPUs (Intel Xeon), summing to 38 s.", "Together these used 47 vCPU-minutes."]}}